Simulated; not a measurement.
{"formula": "Ti6Rh5Pt", "space_group": "Immm", "property": "electric field gradients and quadrupole couplings", "method": {"name": "r²SCAN", "program": "dft", "known_error": "These runs use the DFT code's usual PAW data, as the ground state did."}, "notes": ["The gradients are for atoms at rest. Vzz is the tensor's principal value of largest size. A coupling is the size of eQVzz/h, for the isotope's tabulated quadrupole moment Q (Stone, IAEA, INDC(NDS)-0833, 2021). A site's number counts its element's sites in the structure's order.", "Spin–orbit coupling is left out, which can move the gradients at and beside Pt. In our tests it moved some heavy elements' by next to nothing, and Bi's in Bi₂Se₃ by over half.", "We haven't compared a gradient at Pt with measurement, so the known error doesn't cover it.", "The gradients are those of the magnetic state, whose order, uneven filling of the orbitals or slight distortion can give a site a gradient or an asymmetry that the structure's symmetry forbids. Where it makes a site's atoms differ, the largest is given. An NQR line leaves out the hyperfine field of that order, which would split it."], "caution": "Some of these results are doubtful; see the notes after them.", "structure": {"cell": {"a": 4.116, "b": 7.008, "c": 12.352}, "sites": [["Ti", "4g", 0, 0.243, 0], ["Ti", "8l", 0, 0.2535, 0.3321], ["Rh", "2b", 0, 0.5, 0.5], ["Rh", "4i", 0, 0, 0.1687], ["Rh", "4j", 0.5, 0, 0.3359], ["Pt", "2c", 0.5, 0.5, 0]], "relaxed_in": "r²SCAN", "starting_structure": "a calculated one from the Alexandria database"}, "values": {"sites": {"Ti1": {"Vzz_1e21_V_per_m2": 0.39, "asymmetry": 0.72, "isotope": "49Ti", "quadrupole_coupling_size_MHz": 2.35, "highest_NQR_line_MHz": 0.475}, "Ti2": {"Vzz_1e21_V_per_m2": -0.34, "asymmetry": 0.08, "isotope": "49Ti", "quadrupole_coupling_size_MHz": 2.01, "highest_NQR_line_MHz": 0.429}, "Rh1": {"Vzz_1e21_V_per_m2": 5.06, "asymmetry": 0.1}, "Rh2": {"Vzz_1e21_V_per_m2": 4.29, "asymmetry": 0.04}, "Rh3": {"Vzz_1e21_V_per_m2": 4.38, "asymmetry": 0.04}, "Pt": {"Vzz_1e21_V_per_m2": 7.03, "asymmetry": 0.02, "Vzz_axis": "along b"}}}, "ground_state": {"method": "r²SCAN", "program": "dft", "energy_above_hull_meV_per_atom": 30, "magnetic_order": "antiferromagnetic"}, "notes_on_the_results": {"notes": ["By Löwdin's projections in the DFT code, Pt's d orbitals hold 8.90 electrons, and dxy + dx²−y² − (dxz + dyz)/2 − dz² is −0.02, with z along the axis of Vzz. These counts move charge from anions to cations, so they compare only between sites with like neighbours, and to about 0.03 electron. A positive imbalance makes Vzz more positive, but uneven p orbitals, which aren't counted, often outweigh it.", "The gradient at Pt is what is left of large parts that cancel.", "At Ti1, Ti2, Rh1, Rh2 and Rh3, a coarser mesh of k-points may change the gradient by up to a quarter, or by 0.04 × 10²¹ V/m² where it is small.", "The remaining notes are on the crystal's structure and ground state.", "DFT often gives a metal weak moments that the real one lacks, so this one's may not be real."]}, "run_times": {"this_property": ["r²SCAN single point with electric field gradients (24 atoms, 560 k-points, spin-polarised): 5.7 min on 16 vCPUs (Intel Xeon).", "r²SCAN single point with electric field gradients on a coarser k-mesh as a check (24 atoms, 240 k-points, spin-polarised): 83 s on 16 vCPUs (Intel Xeon).", "r²SCAN single point (24 atoms, 240 k-points, spin-polarised): 98 s on 16 vCPUs (AMD EPYC).", "Together these used 2.3 vCPU-hours."]}}